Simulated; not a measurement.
{"title": "The residual resistivity of amorphous Ru36Al54O10", "composition, at.%": {"Ru": 35.7, "Al": 54.3, "O": 10.0}, "series": ["The residual resistivity of amorphous Ru–Al–O with Ru:Al about 2:3", "The residual resistivity of amorphous Ru–Al–O with about 10 at.% O"], "method": "The Kubo–Greenwood formula, summed by our own script on the levels and velocities of plane-wave PAW DFT in VASP 6.6.1, in r²SCAN, PBEsol and LDA, all on structures that PBEsol relaxed at 520 eV on 2×2×2 k-points. Each method has one self-consistent run on each cell, on 8 other inequivalent k-points, at 400 eV, with a Gaussian smearing of 0.1 eV and the PBE PAW datasets O, Al and Ru. The runs have no spin, and no moments were tried. A periodic cell conducts perfectly by itself, so each one's conductivity, as a mean over directions, was summed with an added scattering rate η of 0.1 to 0.5 eV (a Lorentzian's half width), and fitted to 1/(ρ + aη) + cη. The result is the cells' mean ρ, and the extrapolation is our own. The atoms are at rest, so it leaves out phonons, as well as grain boundaries, surfaces, spin–orbit coupling and localisation beyond the cell.", "structures found by": "Three glasses of 140 atoms in a cube were quenched on the learned potential PET-MAD-XS, which has no spin, with every mass set to 40 u. Each random packing was held at 4200 K for 4 ps, cooled to 1260 K at a fixed volume, in 20 ps, and then further at zero pressure. The learned potential PET-MAD relaxed its atoms, and PBEsol then relaxed those and its volume. That is a far faster quench than any real one, and a deposited film may be less dense, differently ordered, partly crystalline or of several phases.", "our tests": "We haven't tested the size of the glass's cell, or the speed of its quench.", "lab check": "This method missed its lab check on glasses. r²SCAN (or PBEsol, for one with moments) was off by a factor of 1.5 on average, where our limit for passing is 1.35, against the measured resistivities of 14 amorphous alloys of transition metals with Si, Al or N. It was too low for 12 of them, and sevenfold too low for the richest in Si. It also put two of Ti with Si in the wrong order, among three pairs that differ only in composition. All were of two elements, only one had N, and none had Cu, Ru, Rh, Ir, B, C, O or two transition metals.", "doubts": ["Some of these results are doubtful; see the notes after them."], "results": {"r²SCAN": {"the residual resistivity, in µΩ·cm": 346, "the same from each cell alone, µΩ·cm": [328, 350, 359], "the same from η of 0.2 to 0.6 eV, µΩ·cm": 340, "states at the Fermi level, per eV and atom": 0.41}, "PBEsol": {"the residual resistivity, in µΩ·cm": 318, "the same from each cell alone, µΩ·cm": [300, 318, 337], "the same from η of 0.2 to 0.6 eV, µΩ·cm": 313, "states at the Fermi level, per eV and atom": 0.46}, "LDA": {"the residual resistivity, in µΩ·cm": 315, "the same from each cell alone, µΩ·cm": [297, 314, 334], "the same from η of 0.2 to 0.6 eV, µΩ·cm": 310, "states at the Fermi level, per eV and atom": 0.46}}, "the methods' range, as % of their mean": 9, "each element's rough share of the states at the Fermi level within the atoms' spheres, in r²SCAN, %": {"Ru": 93, "Al": 6, "O": 1}, "the relaxed cells, in PBEsol": {"density, g/cm³": 6.22, "shortest and typical distance from an atom of the first element to the nearest of the second, Å": {"O–O": [2.44, 2.63], "O–Ru": [2.21, 3.34], "O–Al": [1.74, 1.82], "Ru–Ru": [2.33, 2.7], "Ru–Al": [2.3, 2.45], "Al–Al": [2.49, 2.64]}}, "the first cell": {"vectors, Å": [[12.542, 0.0, 0.0], [0.0, 12.542, 0.0], [0.0, 0.0, 12.542]], "atoms, Å": [["O", 3.95, 4.51, 8.74], ["O", 12.03, 7.97, 2.14], ["O", 5.75, 4.27, 2.39], ["O", 7.54, 2.31, 2.91], ["O", 9.53, 0.96, 4.47], ["O", 6.79, 0.07, 3.71], ["O", 1.71, 9.62, 2.61], ["O", 8.84, 6.34, 8.58], ["O", 8.12, 4.63, 1.69], ["O", 12.28, 2.34, 7.01], ["O", 4.97, 2.0, 3.61], ["O", 10.31, 5.91, 2.49], ["O", 6.46, 5.24, 9.47], ["O", 1.95, 7.42, 1.26], ["Al", 11.42, 1.86, 8.64], ["Al", 6.87, 8.18, 3.39], ["Al", 4.78, 5.59, 10.08], ["Al", 10.6, 0.89, 2.97], ["Al", 5.24, 6.2, 2.42], ["Al", 11.42, 6.93, 3.65], ["Al", 5.83, 11.41, 10.32], ["Al", 2.41, 11.36, 7.51], ["Al", 4.75, 10.03, 3.84], ["Al", 6.54, 4.38, 0.59], ["Al", 2.69, 5.68, 1.48], ["Al", 5.2, 11.17, 1.54], ["Al", 9.35, 10.8, 5.53], ["Al", 7.27, 6.86, 9.31], ["Al", 5.07, 2.81, 11.67], ["Al", 6.03, 1.17, 2.37], ["Al", 0.15, 9.25, 3.49], ["Al", 10.43, 6.91, 9.33], ["Al", 10.02, 3.37, 11.74], ["Al", 1.21, 1.1, 6.07], ["Al", 4.51, 3.38, 7.32], ["Al", 11.34, 11.75, 9.99], ["Al", 7.46, 11.33, 7.37], ["Al", 4.52, 1.55, 5.39], ["Al", 3.38, 8.16, 0.29], ["Al", 2.68, 9.44, 5.39], ["Al", 0.18, 2.39, 3.67], ["Al", 3.21, 3.09, 9.7], ["Al", 8.55, 6.4, 2.37], ["Al", 7.38, 0.81, 9.23], ["Al", 1.23, 0.73, 9.36], ["Al", 10.8, 9.26, 1.52], ["Al", 5.99, 11.84, 5.23], ["Al", 8.68, 2.72, 1.4], ["Al", 7.78, 1.36, 4.6], ["Al", 9.2, 11.38, 1.74], ["Al", 10.85, 0.39, 5.73], ["Al", 11.87, 11.8, 1.12], ["Al", 2.54, 1.3, 3.63], ["Al", 3.43, 2.15, 1.11], ["Al", 0.92, 3.58, 0.24], ["Al", 11.35, 6.24, 6.3], ["Al", 0.16, 10.36, 5.99], ["Al", 7.4, 4.11, 3.36], ["Al", 11.47, 3.62, 5.99], ["Al", 6.86, 3.89, 6.09], ["Al", 0.31, 7.84, 10.1], ["Al", 4.3, 3.69, 3.43], ["Al", 2.14, 11.34, 2.92], ["Al", 4.88, 12.14, 7.73], ["Al", 1.85, 8.48, 7.93], ["Al", 7.03, 7.13, 12.5], ["Al", 11.17, 4.25, 9.54], ["Al", 1.49, 5.57, 10.81], ["Al", 8.99, 2.37, 6.87], ["Al", 0.26, 7.49, 0.44], ["Al", 9.43, 0.68, 10.68], ["Al", 9.19, 4.76, 7.83], ["Al", 12.08, 9.82, 11.76], ["Al", 8.87, 7.03, 5.52], ["Al", 2.88, 12.05, 0.41], ["Al", 11.23, 5.16, 1.06], ["Al", 6.8, 3.46, 9.45], ["Al", 2.76, 5.89, 8.43], ["Al", 10.0, 7.58, 11.97], ["Al", 2.53, 8.03, 3.01], ["Al", 5.47, 8.44, 10.89], ["Al", 9.21, 9.1, 3.56], ["Al", 1.47, 5.43, 6.26], ["Al", 2.09, 9.75, 10.96], ["Al", 7.63, 0.06, 12.47], ["Al", 6.07, 7.43, 6.52], ["Al", 12.27, 1.42, 11.85], ["Al", 10.5, 4.1, 3.37], ["Al", 1.27, 3.24, 7.75], ["Al", 9.1, 9.01, 7.71], ["Ru", 10.88, 10.83, 7.6], ["Ru", 7.49, 9.29, 5.67], ["Ru", 9.17, 2.82, 9.4], ["Ru", 4.68, 5.17, 5.51], ["Ru", 5.47, 8.72, 1.49], ["Ru", 4.62, 7.65, 4.34], ["Ru", 11.86, 8.32, 7.73], ["Ru", 8.31, 11.03, 9.78], ["Ru", 3.93, 9.91, 9.1], ["Ru", 6.65, 9.2, 8.55], ["Ru", 3.22, 11.87, 5.14], ["Ru", 0.24, 12.48, 4.16], ["Ru", 3.31, 7.18, 6.34], ["Ru", 6.87, 6.04, 4.64], ["Ru", 6.58, 1.44, 6.89], ["Ru", 9.62, 0.28, 8.07], ["Ru", 2.54, 3.29, 5.37], ["Ru", 4.83, 6.16, 12.49], ["Ru", 0.91, 11.86, 11.46], ["Ru", 6.93, 10.29, 12.38], ["Ru", 2.5, 1.53, 11.51], ["Ru", 10.55, 9.36, 9.79], ["Ru", 0.17, 4.86, 4.32], ["Ru", 0.76, 3.19, 10.23], ["Ru", 8.4, 8.66, 1.18], ["Ru", 1.99, 3.6, 2.55], ["Ru", 0.63, 10.39, 9.03], ["Ru", 9.96, 0.88, 0.47], ["Ru", 3.09, 1.34, 7.64], ["Ru", 1.19, 0.91, 1.53], ["Ru", 5.19, 0.52, 0.07], ["Ru", 0.82, 7.73, 5.34], ["Ru", 7.23, 10.59, 2.94], ["Ru", 10.66, 8.64, 5.48], ["Ru", 3.31, 12.13, 9.99], ["Ru", 0.26, 5.74, 8.48], ["Ru", 5.09, 1.4, 9.69], ["Ru", 11.4, 2.8, 1.5], ["Ru", 9.66, 10.58, 11.98], ["Ru", 4.57, 7.69, 8.4], ["Ru", 2.7, 5.73, 4.06], ["Ru", 3.18, 4.31, 12.02], ["Ru", 11.66, 5.83, 11.38], ["Ru", 4.89, 9.83, 6.56], ["Ru", 9.24, 4.52, 5.44], ["Ru", 8.13, 8.72, 10.84], ["Ru", 10.95, 10.91, 3.58], ["Ru", 3.05, 7.5, 10.43], ["Ru", 4.24, 10.32, 11.93], ["Ru", 7.53, 2.37, 11.64]]}, "notes_on_the_results": {"doubts": ["Above about 300 µΩ·cm, localisation and the functionals' too small gaps matter, so the true value may be far higher.", "Its elements have begun to part, on the scale of the whole cell, so the value may depend on the cell's size."]}, "run_times": ["melting and quenching, on the learned potential PET-MAD-XS, 3 runs (140 atoms): 895 to 971 s each on 4 vCPUs (Intel Xeon).", "relaxations with the learned potential PET-MAD, and not DFT, 3 runs (140 atoms): 26 to 81 s each on 4 vCPUs (Intel Xeon).", "PBEsol relaxation, in VASP, 6 runs (140 atoms): 1,112 to 2,115 s each on 32 vCPUs (AMD EPYC).", "r²SCAN single point with optical matrix elements, in VASP, 3 runs (140 atoms): 939 to 1,186 s each on 32 vCPUs (AMD EPYC, Intel Xeon).", "PBEsol single point with optical matrix elements, in VASP, 3 runs (140 atoms): 593 to 789 s each on 32 vCPUs (AMD EPYC, Intel Xeon).", "LDA single point with optical matrix elements, in VASP, 3 runs (140 atoms): 578 to 772 s each on 32 vCPUs (AMD EPYC, Intel Xeon)."]}